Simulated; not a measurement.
{"formula": "MnCoP", "space_group": "Pnma", "property": "dilute substitutional solute", "of": {"solute": "B", "on_the_site_of": "P"}, "method": {"name": "r²SCAN supercell, relaxed in a fixed cell and corrected for its strain", "program": "dft", "known_error": "In pure non-magnetic metals, plain r²SCAN missed 22 measured heats of solution by 0.13 eV on average and up to 0.5, 32 changes of volume by 0.6 Å³ and up to 3.8, with transition metals' the worst, and 18 bindings with a vacancy by 0.07 eV and up to 0.2, and all three heats at saturation were 0.3 to 0.7 eV too high; no compound was checked; no magnet was checked in this functional."}, "notes": ["One atom of B took the place of one of P in a ferromagnetic supercell of 72 atoms that repeats every 9.5 Å, and the atoms were relaxed in the fixed cell.", "The remaining notes are on the crystal's structure and ground state.", "r²SCAN can give a metal moments that are too large, or that the real one lacks, and can choose the wrong order.", "r²SCAN's large moments on Mn made several metals' volumes over 5% too large in our tests."], "values": {"replaces": "P", "heat_of_solution_from_its_element_eV": -0.3, "chemical_potential_of_the_replaced_atom_for_that_heat_from_its_element_eV": -1.55, "heat_of_solution_at_saturation_eV": 0.45, "change_of_volume_Å3_per_solute_atom": -4.6, "solute_moment_μB": -0.2}, "structure": {"cell": {"a": 5.926, "b": 3.45, "c": 6.631}, "sites": [["Mn", "4c", 0.0263, 0.25, 0.1683], ["Co", "4c", 0.1413, 0.25, 0.5659], ["P", "4c", 0.269, 0.25, 0.8748]], "relaxed_in": "r²SCAN", "starting_structure": "a measured one from the Crystallography Open Database"}, "ground_state": {"method": "r²SCAN", "program": "dft", "energy_above_hull_meV_per_atom": 0, "magnetic_order": "ferromagnetic"}, "notes_on_the_results": {"notes": ["Its heat of solution on P is −0.30 eV, counted from α-rhombohedral B (space group R-3m), so dissolving it gives off heat. That is for the growth of the host that favours the solute most, with a chemical potential, counted from the element at 0 K, of −1.55 eV for P, in equilibrium with solid MnCo₂ from our own calculations and solid Mn₂Co from our own calculations. At saturation the heat on P is 0.45 eV, with chemical potentials, counted from the elements at 0 K, of −0.38 eV for B and −1.18 eV for P, in equilibrium with solid MnCoB from Alexandria. That heat depends on how stable solid MnCoB really is, for which only a predicted structure was used. The higher the heat at saturation, the less dissolves there. The other elements' sites weren't calculated, and may be cheaper.", "Relaxing moves the nearest atoms: 4 Co by 0.07 Å inwards on average; 5 Mn by 0.09 Å inwards on average. The B ends 0.09 Å off the site, and as nearest neighbours has 4 Co at 2.11 to 2.14 Å and 5 Mn at 2.36 to 2.45 Å. By the cell's stress and the host's bulk modulus, each atom of B would shrink the crystal by 4.6 Å³, or 40% of a mean atom's volume. The B has a moment of 0.16 μB, against the host's. It changes the crystal's net moment by +1.94 μB.", "No site between the atoms was calculated. The cell was relaxed again after the B had been pushed 0.3 Å off its place, so that no symmetry could hold it. That gained no more than 0.02 eV. A lower form may still have been missed. Zero-point motion and the entropy of vibrations are left out."]}, "run_times": {"this_property": ["Choice of a supercell: 2 s on 16 vCPUs (AMD EPYC).", "r²SCAN single point, 4 runs (spin-polarised): from 78 s (12 atoms, 1,152 k-points) to 13 min (72 atoms, 192 k-points) on 16 vCPUs (AMD EPYC), summing to 17 min.", "r²SCAN relaxation in a fixed cell, 3 runs (72 atoms, 24 k-points, spin-polarised): from 2.1 min (4 steps) to 4.3 min (6 steps) on 16 vCPUs (AMD EPYC), summing to 10 min.", "Together these used 7.3 vCPU-hours.", "Its runs, timed or not, include those on the perfect crystal, but not any shared ones behind its elements' energies and its competing phases."]}}